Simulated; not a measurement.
{"formula": "Li3TeS3Br", "space_group": "R3m", "property": "orbital make-up of the electronic states", "method": {"name": "r²SCAN, with Löwdin's projections of the states", "program": "our DFT code", "known_error": "In our tests on 61 crystals, our DFT code and VASP agreed within 0.05 eV on a centre and 1 point on a share nine times in ten, but another choice of orbitals often changes a share by 10 to 60% of itself, and typically moves a centre by 0.1 eV, or by 0.3 for an early metal's d and 0.7 for a metal's p."}, "notes": ["Our DFT code projects the states on free atoms' orbitals, made orthogonal by Löwdin's method, and our own script averages over energy, so counts and shares are approximate.", "A shell's centre is the mean energy of the middle 80% of its filled states, over all its element's atoms, and its marks are the means around their 10% and 90% points. Its count includes its share of the bonds, so a formally empty shell has one too.", "Energies are from the valence-band top, and states are counted down to −17 eV. A shell may have gaps between its marks, so its centre is a mean and needn't be a level. Weight in a distant band can pull a mark far out, and the centre too.", "The shares of the highest filled and the lowest empty state are means over any states that are degenerate with them. Those within 0.3 eV can differ, since a flatter band nearby can outweigh that state.", "The rest of the states lies in shells that aren't named, such as most elements' outer s, or in no orbital, as between the atoms. Most metals' empty p shells aren't projected on, so their neighbours' counts and shares take in part of that weight.", "These states are calculated without spin–orbit coupling, which would split Br 4p and Te 5p.", "The remaining notes are on the crystal's structure and ground state.", "The gap in r²SCAN is typically 20 to 30% too narrow, by our tests."], "values": {"filled_shells": {"Te 5s": {"electrons_per_atom": 1.8, "centre_eV": -11.49, "lower_mark_eV": -14.3, "upper_mark_eV": -5.5}, "Te 5p": {"electrons_per_atom": 3.2, "centre_eV": null, "lower_mark_eV": null, "upper_mark_eV": -1.6}, "S 3p": {"electrons_per_atom": 4.9, "centre_eV": -1.67, "lower_mark_eV": null, "upper_mark_eV": -0.5}, "Br 4p": {"electrons_per_atom": 5.7, "centre_eV": -1.71, "lower_mark_eV": -2.5, "upper_mark_eV": -0.5}}, "shares_within_0.3_eV_of_the_valence_band_top_percent": {"S 3p": 48, "Br 4p": 34, "Te 5p": 12, "Te 5s": 4, "the rest": 3}, "shares_within_0.3_eV_of_the_conduction_band_bottom_percent": {"S 3p": 41, "Te 5p": 31, "Te 5s": 7, "Br 4p": 2, "the rest": 19}, "shares_of_the_highest_filled_state_percent": {"Br 4p": 41, "S 3p": 35, "Te 5p": 15, "Te 5s": 4, "the rest": 4}, "shares_of_the_lowest_empty_state_percent": {"S 3p": 41, "Te 5p": 30, "Te 5s": 8, "the rest": 20}}, "structure": {"cell": {"a": 7.748, "c": 11.001}, "sites": [["Li", "9b", 0.1525, 0.8475, 0], ["Te", "3a", 0, 0, 0.6737], ["S", "9b", 0.1575, 0.8425, 0.772], ["Br", "3a", 0, 0, 0.3374]], "relaxed_in": "r²SCAN", "starting_structure": "a calculated one, made by putting other elements into a structure from the Materials Project or the Crystallography Open Database and relaxing it with the learned potential PET-OMat"}, "ground_state": {"method": "r²SCAN", "program": "our DFT code", "energy_above_hull_meV_per_atom": 31, "magnetic_order": "none"}, "notes_on_the_results": {"notes": ["Part of Te 5p lies far down, among the s bands, which pull its lower mark down to −11.2 eV, and can pull its centre too, which comes out at −4.37 eV, so neither is given as a value.", "Part of S 3p lies far down, among the s bands, which pull its lower mark down to −4.2 eV, so that isn't given as a value."]}, "run_times": {"this_property": ["Our DFT code, r²SCAN single point with density of states (8 atoms, 5×5×5 k-mesh, 10×10×10 k-mesh for the density of states): 6 s on 16 vCPUs (AMD EPYC)."]}}